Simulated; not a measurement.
{"formula": "Li2CaUTe4", "space_group": "P2/m", "property": "electric field gradients and quadrupole couplings", "method": {"name": "r²SCAN+rVV10", "program": "dft", "known_error": "In our tests on 74 crystals, none a known magnet or with a U, 83 quadrupole couplings lay typically 10% from the measured ones, but small ones can be far off, and in four salts with nearly degenerate d orbitals Fe's Mössbauer splittings were mostly 1.6 to 3 times too large."}, "notes": ["The gradients are for atoms at rest. Vzz is the tensor's principal value of largest size. A coupling is the size of eQVzz/h, for the isotope's tabulated quadrupole moment Q (Stone, IAEA, INDC(NDS)-0833, 2021). A site's number counts its element's sites in the structure's order.", "Spin–orbit coupling is left out, which can move the gradients at and beside U and Te. In our tests it moved some heavy elements' by next to nothing, and Bi's in Bi₂Se₃ by over half.", "The gradients are those of the magnetic state, whose order, uneven filling of the orbitals or slight distortion can give a site a gradient or an asymmetry that the structure's symmetry forbids. Where it makes a site's atoms differ, the largest is given. An NQR line leaves out the hyperfine field of that order, which would split it.", "The remaining notes are on the crystal's structure and ground state.", "A partly filled 5f shell has several states in r²SCAN, and a calculation can end in one that is up to 0.1 eV per atom above the lowest, with another gap and another ranking of the magnetic orders. In our tests, r²SCAN's volumes for metals with moments on uranium ran from 4% too small to 7% too large.", "DFT can miss strong correlation in the 5f bands of uranium, so the real states at the Fermi level may be quite different.", "r²SCAN+rVV10 can give a metal moments that are too large, or that the real one lacks, and can choose the wrong order."], "caution": "Some of these results are doubtful; see the notes after them.", "values": {"sites": {"Li1": {"Vzz_1e21_V_per_m2": -0.01}, "Li2": {"Vzz_1e21_V_per_m2": 0.02}, "Ca": {"Vzz_1e21_V_per_m2": 0.43, "asymmetry": 0.34, "isotope": "43Ca", "quadrupole_coupling_size_MHz": 0.427, "highest_NQR_line_MHz": 0.09}, "U": {"Vzz_1e21_V_per_m2": null}, "Te1": {"Vzz_1e21_V_per_m2": 3.6, "asymmetry": 0.36}, "Te2": {"Vzz_1e21_V_per_m2": -2.67, "asymmetry": 0.75}}}, "structure": {"cell": {"a": 7.425, "b": 4.402, "c": 7.559, "beta": 109.7}, "sites": [["Li", "1a", 0, 0, 0], ["Li", "1f", 0, 0.5, 0.5], ["Ca", "1e", 0.5, 0.5, 0], ["U", "1g", 0.5, 0, 0.5], ["Te", "2m", 0.244, 0, 0.7383], ["Te", "2n", 0.2426, 0.5, 0.2544]], "relaxed_in": "r²SCAN+rVV10", "starting_structure": "a calculated one from the Alexandria database"}, "ground_state": {"method": "r²SCAN+rVV10", "program": "dft", "energy_above_hull_meV_per_atom": 44, "magnetic_order": "antiferromagnetic", "kind_of_order_is_decided_in_this_method": false}, "notes_on_the_results": {"notes": ["In 10²¹ V/m², Vzz comes out as +3.9 (asymmetry 0.96) at U. That isn't given as a value, since the f shell may be partly filled, and this calculation can't be relied on for which of its orbitals are filled.", "At Ca, Te1 and Te2, a coarser mesh of k-points may change the gradient by up to a quarter, or by 0.04 × 10²¹ V/m² where it is small.", "At Li1 the asymmetry comes out as 0.04, with Vzz at 78° to its shortest bond (to Te), and 7Li's coupling and highest NQR line as 0.012 and 0.006 MHz. Only Vzz is given as a value, and it shows only that the gradient is near zero, since in a metal so small a one may be mostly the k-mesh's noise.", "At Li2 the asymmetry comes out as 0.45, with Vzz towards a neighbouring Te, and 7Li's coupling and highest NQR line as 0.016 and 0.008 MHz. Only Vzz is given as a value, and it shows only that the gradient is near zero, since in a metal so small a one may be mostly the k-mesh's noise.", "Where the asymmetry is near 1, Vzz's sign and axis say little.", "The remaining notes are on the crystal's structure and ground state.", "The ground state's moments on uranium are the spins alone, without the orbital moments that spin–orbit coupling brings. The real moments on uranium, and their order, may be quite different, and in many such metals they vanish.", "The magnetic order is undecided, since the lowest states are too close to rank with confidence."]}, "run_times": {"this_property": ["r²SCAN+rVV10 single point with electric field gradients, 2 runs (16 atoms, spin-polarised): 3.4 min (210 k-points) and 8.3 min (432 k-points) on 16 vCPUs (Intel Xeon)."]}}